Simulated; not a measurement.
{"formula": "CuGaTe2", "space_group": "I-42d", "property": "relaxed structure and ground state", "method": {"name": "revPBE", "program": "dft", "in_general": "The crystal is relaxed with density functional theory in a plane-wave PAW code, using revPBE, a GGA functional, with spin. DFT starts from a learned potential's guess (PET-MAD or PET-OMat) where that lies near the starting structure, and from the starting structure too where the guess goes far. A few collinear magnetic orders are tried wherever a moment survives, and the relaxation keeps the starting symmetry unless such an order lowers it. All this is at 0 K, for perfectly ordered crystals, without zero-point energy, spin–orbit coupling, a Hubbard U or long-range dispersion forces.", "caveats": ["Spin–orbit coupling, which is left out, may narrow or close this gap. In our tests on 257 tellurides, pooled over methods from PBE and r²SCAN to hybrids and G₀W₀, it took 0.2 eV off the gap in the median, and up to 0.6."]}, "structure": {"cell": {"a": 6.151, "c": 12.278}, "sites": [["Cu", "4a", 0, 0, 0], ["Ga", "4b", 0, 0, 0.5], ["Te", "8d", 0.2378, 0.25, 0.125]], "relaxed_in": "revPBE", "starting_structure": "a calculated one from the Materials Project", "before_relaxation": {"space_group": "I-42d", "cell": {"a": 6.025, "c": 12.025}, "sites": [["Cu", "4a", 0, 0, 0], ["Ga", "4b", 0, 0, 0.5], ["Te", "8d", 0.2386, 0.25, 0.125]]}}, "values": {"volume_Å3_per_atom": 29.03, "density_g_per_cm3": 5.55, "formation_energy_eV_per_atom": -0.299, "band_gap_eV": 0.13, "least_direct_gap_eV": 0.13, "magnetic_order": "none"}, "measured": ["Measured at an unlisted temperature: a = 5.994 Å and c = 11.910 Å (Hahn et al., Zeitschrift für anorganische und allgemeine Chemie 271, 153, 1953; COD 1542204). The relaxed volume is 8.6% larger. Only the cell is compared, since that entry's coordinates are uncertain."], "notes_on_the_results": {"notes": ["Relaxed CuGaTe₂: space group I-42d, 8 atoms in the primitive cell, 29.03 Å³ per atom, 5.55 g/cm³", "Neighbours: Cu has 4 Te at 2.62 Å [CuTe₄ tetrahedron]. Ga has 4 Te at 2.71 Å [GaTe₄ tetrahedron]. Te has 2 Cu at 2.62 Å and 2 Ga at 2.71 Å.", "Formation energy: −0.299 eV per atom, from fcc Cu (space group Fm-3m), α-Ga (space group Cmce) and trigonal Te (space group P3_121).", "Magnetism: no moments survive from a start with parallel spins.", "Band gap (revPBE): 0.13 eV, direct, at Γ. Spin–orbit coupling, which is left out, may narrow or close this gap. In our tests on 257 tellurides, pooled over methods from PBE and r²SCAN to hybrids and G₀W₀, it took 0.2 eV off the gap in the median, and up to 0.6."]}, "run_times": {"this_calculation": ["revPBE single point, 5 runs (8 atoms): from 3 s (75 k-points, light settings) to 18 s (75 k-points, spin-polarised) on 4 vCPUs (AMD EPYC), summing to 43 s.", "revPBE relaxation (8 atoms, 5×5×5 k-mesh, 5 steps): 30 s on 4 vCPUs (AMD EPYC).", "revPBE single point with band energies, 3 runs (8 atoms, 5×5×5 k-mesh): from 7 s (bands at 3 k-points) to 20 s (bands at 61 k-points) on 4 vCPUs (AMD EPYC), summing to 35 s.", "Together these used 7.2 vCPU-minutes."]}}